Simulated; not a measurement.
{"formula": "LaPdSn", "space_group": "P-62m", "property": "phonon-limited electrical resistivity", "method": {"name": "Harmonic phonons and their coupling to the electrons by linear response in PBEsol, with spin–orbit coupling, and then the Boltzmann equation, whose result our own script scales to the converged plasma energy", "program": "dft", "known_error": "In our tests on 16 heavy metals it gave 0.6 to 1.3 times the measured resistivities, and typically 0.85 times."}, "notes": ["The mesh of phonons stands for a supercell 13 Å wide. The electrons' smearing of 0.4 eV, with which the phonons were calculated, can hide a weak charge-density wave. For the sums over the Fermi surface, the phonons and their coupling were interpolated onto a much denser mesh.", "The resistivity that is given without an axis is the inverse of the conductivity's mean over directions, the mean free path is a mean too, and the plasma energy a root mean square.", "In our tests on 19 superconductors, which were without spin–orbit coupling, λ in PBEsol missed the value inferred from experiment by a factor of 1.4 on average.", "It's in PBEsol since we don't run r²SCAN's linear response with spin–orbit coupling."], "caution": "Some of these results are doubtful; see the notes after them.", "values": {"resistivity_300K_microohm_cm": 47, "resistivity_by_axis_300K_microohm_cm": {"a": 63, "c": 31}, "resistivity_rise_300K_percent_per_K": 0.34, "resistivity_77K_microohm_cm": 9.5, "resistivity_of_8nm_wire_along_best_of_three_axes_300K_microohm_cm": 38, "current_weighted_mean_free_path_300K_nm": 12, "drude_lifetime_300K_fs": 25, "electronic_thermal_conductivity_by_wiedemann_franz_300K_W_per_m_K": 16, "plasma_energy_eV": 2.1, "plasma_energy_by_axis_eV": {"a": 1.6, "c": 2.7}, "root_mean_square_fermi_speed_1e6_m_per_s": 0.38, "states_of_both_spins_at_fermi_level_per_eV_per_atom": 0.26, "electron_phonon_coupling_lambda": 0.16, "transport_electron_phonon_coupling": 0.17, "phonon_energy_below_which_half_of_the_transport_coupling_lies_meV": 11, "phonon_energy_below_which_half_of_the_resistivity_at_77K_lies_meV": 11}, "structure": {"cell": {"a": 7.7, "c": 4.213}, "sites": [["La", "3f", 0.4152, 0, 0], ["Pd", "1a", 0, 0, 0], ["Pd", "2d", "1/3", "2/3", 0.5], ["Sn", "3g", 0.7536, 0, 0.5]], "relaxed_in": "r²SCAN", "starting_structure": "a calculated one from the Materials Project"}, "ground_state": {"method": "r²SCAN", "program": "dft", "energy_above_hull_meV_per_atom": 0, "magnetic_order": "none"}, "notes_on_the_results": {"notes": ["The values aren't for the structure given, but for the one to which it relaxes again in PBEsol without spin–orbit coupling, where its volume is 3.6% smaller.", "In μΩ cm, the resistivity is 1207 times the transport coupling, λ_tr, over the square of the plasma energy in eV, times 0.98 for how fully 300 K excites the phonons, and times 0.96 for the rest: the current favours the states that scatter least, and the bands change within kT of the Fermi level. The rise with temperature and the value at 77 K are by Ziman's formula, which at 77 K lay 10 to 80% above the full Boltzmann equation in our tests.", "The wire is a square one along c, the best of three directions at right angles, whose walls scatter every electron diffusely. Wires in other directions may differ: in our two tests on cubic metals, they gave up to 7% more in NiAl, and about twice as much in ReO₃.", "The mean free path isn't scaled to the converged plasma energy, and its convergence with the mesh for the Fermi surface wasn't checked. With an eighth of the points on the mesh for the Fermi surface, the resistivity comes out within 1%, and the wire's differs by 1%. The full mesh's density of states is within 3% of the converged one. The phonons' own mesh wasn't refined. At q = (0, 0, 0.5) and q = (0.5, 0, 0.5) in the reciprocal axes of the cell that is given, where a distortion would double the primitive cell, the phonons are merely interpolated, so an instability there could be missed."]}, "run_times": {"this_property": ["PBEsol single point, 2 runs (9 atoms): 8 s (54 k-points) and 18 s (588 k-points) on 4 vCPUs (AMD EPYC).", "PBEsol relaxation (9 atoms, 225 k-points, 5 steps): 25 s on 4 vCPUs (AMD EPYC).", "PBEsol+SOC DFPT electron–phonon coupling with its ground state, Boltzmann resistivity and Eliashberg equations (9 atoms, 324 k-points, 12-point q-mesh, 6,144-point fine k- and q-mesh): 64 min on 60 vCPUs (Intel Xeon).", "Together these used 64 vCPU-hours."]}}